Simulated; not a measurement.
{"formula": "BaMgAg2Zn2", "space_group": "P-3m1", "property": "optical response and colour of a metal", "method": {"name": "r²SCAN", "program": "dft", "known_error": "In our tests on 21 metals, its reflectance near 633 nm missed the measured one by 4 percentage points in the median, but by 19 to 28 in copper, TiN and AuAl₂, and in an earlier test by 38 in VN."}, "notes": ["The spectrum is that of independent particles, without local fields or spin–orbit coupling. The free electrons' damping isn't calculated, but taken as 0.1 eV. The transitions between bands are smeared by 0.1 eV, and their lifetimes, which would smooth peaks and dips, are left out.", "A reflectance is a flat surface's at normal incidence, and the colour is that of its mirror reflection in daylight. They and ε are means over polarisations. The film is free-standing and has that mean ε, and the sunlight is AM1.5G. The sphere is far smaller than the wavelength, and a value for a range is a mean over photon energy. The dip is the lowest clear local minimum from 390 to 750 nm, and its place is only rough.", "r²SCAN puts the filled d bands of Ag too high, so any transitions from them begin too low, in a true metal by some tenths of an eV.", "The lowest plasmon is taken as the first energy at which ε₁ rises through zero with an ε₂ under 2, or under 5 if that zero is sharp. The strongest peak of energy loss can lie far higher. Over 8 eV ε₁ often grazes zero, so the plasmon can be many eV wide, and another zero could have counted. Its energy hasn't been tested against measurement."], "structure": {"cell": {"a": 4.58, "c": 7.675}, "sites": [["Ba", "1a", 0, 0, 0], ["Mg", "1b", 0, 0, 0.5], ["Ag", "2d", "1/3", "2/3", 0.3262], ["Zn", "2d", "1/3", "2/3", 0.6824]], "relaxed_in": "r²SCAN", "starting_structure": "a calculated one from the Alexandria database"}, "values": {"unscreened_plasma_energy_of_free_electrons_eV": 5.18, "least_unscreened_plasma_energy_over_polarisations_eV": 2.56, "polarisation_of_plasmon_and_onset": "across c", "lowest_plasmon_eV": 8.34, "interband_onset_eV": null, "reflectance_percent": {"450 nm": 51, "550 nm": 53, "633 nm": 73, "650 nm": 74}, "permittivity_at_633_nm": {"ε1": -11, "ε2": 13}, "dip_in_reflectance": {"wavelength_nm": 460, "reflectance_percent": 50}, "interband_ε2": {"0.5 eV": 38, "0.75 eV": 33, "1 eV": 34, "1.25 eV": 26, "1.5 eV": 20, "2 eV": 11, "3 eV": 12, "5 eV": 3.3}, "plasmonic_quality_−ε1/ε2_at_633_nm": 0.86, "colour_CIELAB": {"L*": 81, "a*": 11, "b*": 5, "C*": 12}, "sunlight_absorbed_by_an_opaque_piece_percent": 32, "daylight_through_a_10_nm_film_percent": 36, "width_of_hyperbolic_range_eV": 0.0, "absorption_of_a_small_sphere_in_water_um2_per_um3": {"400 to 700 nm": 21, "700 to 1350 nm": 3.5}, "mean_interband_ε2_from_800_to_2500_nm": 29}, "ground_state": {"method": "r²SCAN", "program": "dft", "energy_above_hull_meV_per_atom": 34, "magnetic_order": "none"}, "notes_on_the_results": {"notes": ["The free electrons' plasma energy is 5.18 eV (6.1 across c and 2.6 along c). The plasmon is given for light polarised across c, where the crystal conducts best. With the transitions between bands, the lowest plasmon lies at 8.34 eV, where that polarisation's ε₁ rises through zero and ε₂, with the free electrons' part, is 1.2.", "Up to 8 eV, the mean ε₂ of the transitions between bands has local peaks of 38 at 0.9 eV and 14 at 2.9 eV. For light polarised across c, the ε₂ of the transitions between bands is already over 1 at 0.3 eV, the lowest energy that is looked at, so no onset is given. A clear window, in which it stays under 1 just above the plasmon, is looked for only where the plasmon lies under 5 eV.", "At 633 nm, by axis, ε is −11 + 6.2i across c and −11 + 26i along c. Depending on the polarisation, it reflects 77% across c and 66% along c, a contrast of 10 points by the unrounded values.", "Between 0.5 and 5 eV, a small sphere of it in water absorbs with its most prominent peak at 4.22 eV, where its cross-section for each volume is 141 μm² per μm³ and ε is −3.2 + 2.9i for the polarisation that absorbs most. The sphere's plasmon needs ε₁ near −3.5 and a small ε₂.", "From 0.46 eV to 1.76 eV, ε₁ is negative for one polarisation and positive for another, and that is the widest of several such stretches. But to count as hyperbolic it has to be larger in size than ε₂ in both, and no such range is 0.05 eV wide. Within that stretch it comes nearest at 0.74 eV, where ε is −44 + 48i across c and 20 + 22i along c."]}, "run_times": {"this_property": ["r²SCAN single point with independent-particle optics (6 atoms, 450 k-points, 87 bands, k·p interpolation between the k-points): 66 s on 4 vCPUs (AMD EPYC)."]}}